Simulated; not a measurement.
{"formula": "C14H8F6N2", "space_group": "P2_1/c", "property": "spin–orbit splittings at the band edges", "method": {"name": "r²SCAN with spin–orbit coupling", "program": "dft", "known_error": "In our tests on 11 semiconductors with no atom heavier than tellurium, r²SCAN's split-off energies were typically 5% under the measured ones (in Carrier and Wei, arXiv:cond-mat/0403409), while its gaps are usually too narrow, and its spin splittings have had only one test against measurement (Sakano et al., arXiv:1205.3005)."}, "notes": ["The bands, and so the gap, were made self-consistent with spin–orbit coupling, with no atom moved.", "The crystal has an inversion, which with time reversal keeps every level twofold, so no band's spins are split.", "Coordinates of k are in the reciprocal axes of the conventional cell.", "The remaining notes are on the crystal's structure and ground state.", "In a crystal of molecules, the gap in r²SCAN+rVV10 was typically 35 to 45% narrower than by G₀W₀ in our tests."], "values": {"r²SCAN_gap_without_the_coupling_eV": 2.09, "r²SCAN_gap_with_the_coupling_eV": 2.09, "valence_top_at": "near k = (0.33, 0, −0.67)", "conduction_bottom_at": "zone-boundary point k = (0.5, 0, 0)", "valence_spin_splitting_meV": 0, "valence_spin_splitting_coefficient_α_eV_Å": 0, "conduction_spin_splitting_meV": 0, "conduction_spin_splitting_coefficient_α_eV_Å": 0}, "structure": {"cell": {"a": 4.601, "b": 9.363, "c": 14.585, "beta": 105.61}, "sites": [["C", "4e", 0.0554, 0.1869, 0.0187], ["C", "4e", 0.0546, 0.7408, 0.6488], ["C", "4e", 0.0961, 0.1594, 0.9291], ["C", "4e", 0.1374, 0.7055, 0.9696], ["C", "4e", 0.2435, 0.6487, 0.1374], ["C", "4e", 0.2874, 0.6217, 0.0473], ["C", "4e", 0.3978, 0.5587, 0.2218], ["H", "4e", 0.0228, 0.719, 0.7181], ["H", "4e", 0.1738, 0.1237, 0.0794], ["H", "4e", 0.1752, 0.6832, 0.901], ["H", "4e", 0.2456, 0.0747, 0.9196], ["N", "4e", 0.4842, 0.5096, 0.0411], ["F", "4e", 0.3199, 0.0805, 0.7105], ["F", "4e", 0.2986, 0.0635, 0.2578], ["F", "4e", 0.3274, 0.6022, 0.3016]], "relaxed_in": "r²SCAN+rVV10", "starting_structure": "a measured one from the Crystallography Open Database"}, "ground_state": {"method": "r²SCAN+rVV10", "program": "dft", "energy_above_hull_meV_per_atom": 324, "magnetic_order": "none"}, "notes_on_the_results": {"notes": ["Without the coupling, neither edge is a threefold level that lies clear of the other bands, so no split-off energy is given.", "The remaining notes are on the crystal's structure and ground state.", "Its volume ends 8% smaller than in the measured structure from which it began. The calculation leaves out thermal and zero-point expansion."]}, "run_times": {"this_property": ["r²SCAN single point, 2 runs (60 atoms): 12 s (16 k-points) and 23 s (64 k-points) on 16 vCPUs (Intel Xeon).", "r²SCAN single point with band energies, 3 runs (60 atoms, 16 k-points): from 13 s (bands at 10 k-points) to 33 s (bands at 49 k-points) on 16 vCPUs (Intel Xeon), summing to 78 s.", "r²SCAN+SOC single point with band energies (60 atoms, 16 k-points, with a search for the band edges over many further k-points): 43 s on 16 vCPUs (Intel Xeon).", "Together these used 42 vCPU-minutes."]}}